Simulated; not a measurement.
{"formula": "SnPO3F", "space_group": "P2_1/c", "property": "spin–orbit splittings at the band edges", "method": {"name": "r²SCAN with spin–orbit coupling", "program": "dft", "known_error": "In our tests on 11 semiconductors with no atom heavier than tellurium, r²SCAN's split-off energies were typically 5% under the measured ones (in Carrier and Wei, arXiv:cond-mat/0403409), while its gaps are usually too narrow, and its spin splittings have had only one test against measurement (Sakano et al., arXiv:1205.3005)."}, "notes": ["The bands, and so the gap, were made self-consistent with spin–orbit coupling, with no atom moved.", "The crystal has an inversion, which with time reversal keeps every level twofold, so no band's spins are split.", "Coordinates of k are in the reciprocal axes of the conventional cell.", "The remaining notes are on the crystal's structure and ground state.", "The gap in r²SCAN+rVV10 is typically 20 to 30% too narrow, by our tests."], "structure": {"cell": {"a": 4.623, "b": 12.443, "c": 6.099, "beta": 98.1}, "sites": [["Sn", "4e", 0.0289, 0.1249, 0.2655], ["P", "4e", 0.4029, 0.6483, 0.8419], ["O", "4e", 0.2132, 0.7302, 0.7071], ["O", "4e", 0.2401, 0.5752, 0.9829], ["O", "4e", 0.3138, 0.1948, 0.5387], ["F", "4e", 0.4998, 0.5718, 0.6614]], "relaxed_in": "r²SCAN+rVV10", "starting_structure": "a calculated one from the Materials Project"}, "values": {"r²SCAN_gap_without_the_coupling_eV": 3.75, "r²SCAN_gap_with_the_coupling_eV": 3.72, "valence_top_at": "zone-boundary point k = (0.5, 0, 0)", "conduction_bottom_at": "zone-boundary point k = (0.5, 0, 0)", "valence_spin_splitting_meV": 0, "valence_spin_splitting_coefficient_α_eV_Å": 0, "conduction_spin_splitting_meV": 0, "conduction_spin_splitting_coefficient_α_eV_Å": 0}, "ground_state": {"method": "r²SCAN+rVV10", "program": "dft", "energy_above_hull_meV_per_atom": 0, "magnetic_order": "none"}, "notes_on_the_results": {"notes": ["Without the coupling, neither edge is a threefold level that lies clear of the other bands, so no split-off energy is given."]}, "run_times": {"this_property": ["r²SCAN single point (24 atoms, 24 k-points): 14 s on 4 vCPUs (AMD EPYC).", "r²SCAN single point (24 atoms, 112 k-points): 11 s on 16 vCPUs (AMD EPYC).", "r²SCAN single point with band energies, 2 runs (24 atoms, 24 k-points): 7 s (bands at 24 k-points) and 13 s (bands at 92 k-points) on 16 vCPUs (AMD EPYC).", "r²SCAN+SOC single point with band energies (24 atoms, 24 k-points, with a search for the band edges over many further k-points): 25 s on 16 vCPUs (AMD EPYC).", "Together these used 16 vCPU-minutes."]}}